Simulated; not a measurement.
{"formula": "CsCuPaTe4", "space_group": "P2_1/m", "property": "plasma frequency and Fermi velocity", "method": {"name": "r²SCAN+rVV10", "program": "The DFT code and BoltzTraP2 26.3.1", "known_error": "In our tests on 28 metals, its plasma frequencies missed the measured ones by 13% in the median and were mostly too high, most of all in the magnets Fe and FeSn, at 1.7 and 2.6 times the measured."}, "notes": ["BoltzTraP2 interpolated the bands from 944 irreducible k-points. The sums over the Fermi surface are at 300 K, without spin–orbit coupling. The plasma frequency is Drude's, unscreened. All electrons are taken to have one mean free path λ, which isn't calculated. Correlations that make electrons heavier are left out.", "In reality an actinide's 5f bands are much changed by spin–orbit coupling and by correlation, which are left out, so these figures are only a rough guide wherever those bands reach the Fermi level.", "The remaining notes are on the crystal's structure and ground state.", "Few compounds of Pa have been made, so a missing competing phase is likelier than usual.", "DFT can miss strong correlation in the 5f bands of protactinium, so the real states at the Fermi level may be quite different."], "caution": "Some of these results are doubtful; see the notes after them.", "values": {"plasma_frequency_eV": 2.01, "rms_fermi_velocity_1e5_m_per_s": 5.6, "resistivity_times_mean_free_path_1e-16_ohm_m2": 70.5, "lowest_plasma_frequency_eV": 0.06, "highest_plasma_frequency_eV": 3.49, "resistivity_times_mean_free_path_along_best_axis_1e-16_ohm_m2": 23.5, "resistivity_times_mean_free_path_along_worst_axis_1e-16_ohm_m2": null}, "structure": {"cell": {"a": 7.399, "b": 6.329, "c": 10.371, "beta": 108.27}, "sites": [["Cs", "2e", 0.2031, 0.25, 0.0443], ["Cu", "2e", 0.7257, 0.25, 0.6611], ["Pa", "2e", 0.2736, 0.25, 0.5587], ["Te", "2e", 0.5515, 0.25, 0.8351], ["Te", "2e", 0.5661, 0.25, 0.4069], ["Te", "4f", 0.0132, 0.5058, 0.6924]], "relaxed_in": "r²SCAN+rVV10", "starting_structure": "a calculated one from the Alexandria database"}, "ground_state": {"method": "r²SCAN+rVV10", "program": "dft", "energy_above_hull_meV_per_atom": 11, "magnetic_order": "none"}, "notes_on_the_results": {"notes": ["The plasma frequency is 3.49 eV along b, 0.13 along a and 0.06 normal to the ab plane, with a root mean square of 2.01. On their own k-mesh, these sums have 0.16 states per eV and atom at the Fermi level.", "The resistivity times λ is 23.5 × 10⁻¹⁶ Ω m² along b, 14000 at 2° from a and 71000 at 2° from the normal to the ab plane, with a harmonic mean of 70.5. A product of over 999 isn't given as a value, since it is only rough, and the k-mesh's noise can make it far too low.", "A plasma frequency under 0.2 eV may be mostly the k-mesh's noise.", "Its free electrons move almost only along one direction. Such a metal often opens a gap by a Peierls distortion, which needs a larger cell or less symmetry than the relaxation allows.", "The remaining notes are on the crystal's structure and ground state.", "Spin–orbit coupling takes the ground state's density of states at the Fermi level from 0.17 to 0.25 per eV per atom."]}, "run_times": {"this_property": ["r²SCAN+rVV10 single point with band energies, 7 runs (14 atoms, 96 k-points): from 32 s (bands at 56 k-points) to 2.0 min (bands at 944 k-points) on 16 vCPUs (Intel Xeon), summing to 7.9 min.", "BoltzTraP2, band interpolation and Boltzmann transport, 4 runs (14 atoms, 6 bands): from 2 s (56 irreducible k-points) to 6 s (944 irreducible k-points) on 4 vCPUs (AMD EPYC), summing to 12 s.", "Together these used 2.1 vCPU-hours."]}}